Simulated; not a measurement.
{"formula": "Y3RhPd2InSn2", "space_group": "Amm2", "property": "electric field gradients and quadrupole couplings", "method": {"name": "r²SCAN", "program": "our DFT code", "known_error": "In our tests on 74 crystals, 83 quadrupole couplings of various elements lay typically 10% from the measured ones, and within 25% four times in five, though small ones can be far off."}, "notes": ["The gradients are for atoms at rest. Vzz is the tensor's principal value of largest size. A coupling is the size of eQVzz/h, for the isotope's tabulated quadrupole moment Q (Stone, IAEA, INDC(NDS)-0833, 2021). A site's number counts its element's sites in the structure's order.", "Spin–orbit coupling is left out, which can move the gradients at and beside In and Sn. In our tests it moved some heavy elements' by next to nothing, and Bi's in Bi₂Se₃ by over half.", "The gradient at Pd is what is left of large parts that cancel. In our repeats of gradients over 0.3 × 10²¹ V/m² that passed our other checks, our DFT code's and VASP's sizes differed by over a quarter at 3 of 36 sites of Pd and 12 of 55 of Pt.", "At Y1, Y2, Rh, Pd and Sn, a coarser mesh of k-points may change the gradient by up to a quarter, or by 0.04 × 10²¹ V/m² where it is small."], "values": {"sites": {"Y1": {"Vzz_1e21_V_per_m2": 0.55, "asymmetry": 0.67}, "Y2": {"Vzz_1e21_V_per_m2": 1.26, "asymmetry": 0.29}, "Rh": {"Vzz_1e21_V_per_m2": 8.31, "asymmetry": 0.08}, "Pd": {"Vzz_1e21_V_per_m2": 16.8, "asymmetry": 0.12, "isotope": "105Pd", "quadrupole_coupling_size_MHz": 269, "highest_NQR_line_MHz": 80.4}, "In": {"Vzz_1e21_V_per_m2": -6.27, "asymmetry": 0.46, "Vzz_axis": "along b", "isotope": "115In", "quadrupole_coupling_size_MHz": 117, "highest_NQR_line_MHz": 19.2}, "Sn": {"Vzz_1e21_V_per_m2": -5.2, "asymmetry": 0.35}}}, "structure": {"cell": {"a": 3.8, "b": 13.3, "c": 7.641}, "sites": [["Y", "2a", 0, 0, 0], ["Y", "4d", 0, 0.2002, 0.3929], ["Rh", "2a", 0, 0, 0.6049], ["Pd", "4e", 0.5, 0.1675, 0.0935], ["In", "2b", 0.5, 0, 0.335], ["Sn", "4e", 0.5, 0.1299, 0.7229]], "relaxed_in": "r²SCAN", "starting_structure": "a calculated one from the Open Quantum Materials Database"}, "ground_state": {"method": "r²SCAN", "program": "our DFT code", "energy_above_hull_meV_per_atom": 1, "magnetic_order": "none"}, "notes_on_the_results": {"notes": ["By Löwdin's projections, In's p orbital along the axis of Vzz holds 0.91 electrons, and the two across it 0.77 each on average. These counts move charge from anions to cations, so they compare only between sites with like neighbours, and to about 0.03 electron. In our tests an imbalance of under 0.2 electron followed the gradient poorly."]}, "run_times": {"this_property": ["Our DFT code, r²SCAN single point with electric field gradients, 2 runs (9 atoms): 25 s (1,040 k-points) and 39 s (2,048 k-points) on 16 vCPUs (AMD EPYC).", "Our DFT code, r²SCAN single point (9 atoms, 480 k-points): 59 s on 4 vCPUs (AMD EPYC).", "Together these used 21 vCPU-minutes."]}}